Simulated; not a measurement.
{"formula": "CuRh2S4", "space_group": "Fd-3m", "property": "relaxed structure and ground state", "method": {"name": "rev-vdW-DF2", "program": "VASP 6.6.1", "in_general": "The crystal is relaxed with density functional theory in VASP, a plane-wave PAW code, using rev-vdW-DF2, a nonlocal van der Waals functional, with spin. DFT starts from a learned potential's guess (PET-MAD or PET-OMat) where that lies near the starting structure, and from the starting structure too where the guess goes far. A few collinear magnetic orders are tried wherever a moment survives, and the relaxation keeps the starting symmetry unless such an order lowers it. All this is at 0 K, for perfectly ordered crystals, without zero-point energy, spin–orbit coupling or a Hubbard U. VASP gives the energies, forces and stresses, and our own optimiser moves the atoms and the cell, with the stress corrected for the finite cutoff."}, "values": {"volume_Å3_per_atom": 16.91, "density_g_per_cm3": 5.58, "formation_energy_eV_per_atom": -0.509, "band_gap_eV": 0.0, "magnetic_order": "none"}, "structure": {"origin_choice": 2, "cell": {"a": 9.819}, "sites": [["Cu", "8a", 0.125, 0.125, 0.125], ["Rh", "16d", 0.5, 0.5, 0.5], ["S", "32e", 0.2591, 0.2591, 0.2591]], "relaxed_in": "rev-vdW-DF2", "starting_structure": "a measured one from the Crystallography Open Database", "before_relaxation": {"space_group": "Fd-3m", "origin_choice": 2, "cell": {"a": 9.791}, "sites": [["Cu", "8a", 0.125, 0.125, 0.125], ["Rh", "16d", 0.5, 0.5, 0.5], ["S", "32e", 0.259, 0.259, 0.259]]}}, "measured": ["Measured at an unlisted temperature: a = 9.791 Å (Riedel et al., Journal of Solid State Chemistry, 1981; COD 9012150). The relaxed volume is 0.9% larger. In the measured cell, the relaxed fractional coordinates put every atom within 0.01 Å of its measured place."], "notes_on_the_results": {"notes": ["Relaxed CuRh₂S₄: space group Fd-3m, 14 atoms in the primitive cell, 16.91 Å³ per atom, 5.58 g/cm³", "Neighbours: Cu has 4 S at 2.28 Å [CuS₄ tetrahedron]. Rh has 6 S at 2.37 Å [RhS₆ octahedron, angles 86 to 94°]. S has 1 Cu at 2.28 Å and 3 Rh at 2.37 Å. The shortest Rh–Rh distance is 3.47 Å.", "Formation energy: −0.509 eV per atom, from fcc Cu (space group Fm-3m), fcc Rh (space group Fm-3m) and orthorhombic S₈ (space group Fddd).", "Magnetism: no moments. No lower state came from starting with parallel spins.", "Band gap (rev-vdW-DF2): none, so it is a metal. The density of states at the Fermi level, averaged over about 0.1 eV, is 0.74 per eV per atom."]}, "run_times": {"this_calculation": ["VASP, rev-vdW-DF2 single point, 4 runs (14 atoms): from 46 s (3×3×3 k-mesh, spin-polarised, light settings) to 1.9 min (6×6×6 k-mesh) on 16 vCPUs, summing to 5.3 min.", "The learned potential PET-OMat, finite-difference Hessian to precondition DFT's relaxation (14 atoms): 9 s on 4 vCPUs (Intel Xeon).", "VASP, rev-vdW-DF2 relaxation (14 atoms, 5×5×5 k-mesh, 3 steps): 3.1 min on 16 vCPUs (Intel Xeon).", "VASP, rev-vdW-DF2 single point with band energies (14 atoms, 6×6×6 k-mesh, bands at 29 k-points): 2.5 min on 16 vCPUs (Intel Xeon).", "Together these used 2.9 vCPU-hours."]}}